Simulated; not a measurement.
{"formula": "NaNiPO4", "space_group": "Pnma", "property": "infrared spectrum", "method": {"name": "r²SCAN+U (U = 2.4 eV on Ni), from the harmonic vibrations at Γ and the Born charges, with those charges from Berry phases, and with the electronic permittivity in HSE06", "program": "dft", "known_error": "In our tests of r²SCAN on 200 measured infrared and Raman lines of 41 crystals, half of the frequencies were within 1.6% and nine in ten within 7%, soft ones worst, but no intensity was compared with a measurement; none of those tests was on a magnet."}, "notes": ["In our tests HSE06's electronic permittivity was 5% below the measured one in MnO, and 7 to 25% below PBEsol+U's in four oxides.", "By symmetry, the optical modes are 11Ag + 7B1g + 11B2g + 7B3g, seen in Raman spectra alone; 13B1u + 9B2u + 13B3u, seen in infrared spectra alone; and 10Au, seen in neither.", "Only a few kinds of bond are examined in naming a mode's motion, so it may also stretch others.", "The lines are at their harmonic, transverse frequencies. Stability away from Γ wasn't calculated. Intensities are areas, averaged over directions and for a mole of the formula as it's written. A relative one has the largest as 100, and is null where symmetry forbids the line. Brackets give the direction of the field that is absorbed. Only the main shares of the kinetic energy are given.", "The remaining notes are on the crystal's structure and ground state.", "In our tests on oxides of divalent Mn or Ni, the gap in r²SCAN with a U was mostly too narrow, by up to 1.8 eV.", "r²SCAN+U can choose the wrong magnetic order, or give one to a crystal that really has none."], "caution": "Some of these results are doubtful; see the notes after them.", "values": {"infrared_active_lines": 35, "strongest_line_cm-1": 1078, "its_intensity_km_per_mol": 751, "total_intensity_km_per_mol": 4219, "highest_polar_longitudinal_frequency_cm-1": 1165, "lines": [{"frequency_cm-1": 52, "symmetry": "B2u (∥ b)", "relative_intensity": 7, "raman_active": false, "kinetic_energy": "Ni 80%, O 17%", "motion": "stretches Ni–O"}, {"frequency_cm-1": 55, "symmetry": "Au", "relative_intensity": null, "raman_active": false, "kinetic_energy": "Ni 88%", "motion": "stretches Ni–O"}, {"frequency_cm-1": 97, "symmetry": "B3u (∥ a)", "relative_intensity": 4, "raman_active": false, "kinetic_energy": "O 53%, Ni 24%"}, {"frequency_cm-1": 99, "symmetry": "B3g", "relative_intensity": null, "raman_active": true, "kinetic_energy": "O 49%, Na 29%, P 21%", "motion": "shifts PO₄ groups"}, {"frequency_cm-1": 116, "symmetry": "Au", "relative_intensity": null, "raman_active": false, "kinetic_energy": "Ni 42%, O 31%, Na 21%"}, {"frequency_cm-1": 121, "symmetry": "B1g", "relative_intensity": null, "raman_active": true, "kinetic_energy": "Na 44%, O 39%, P 18%"}, {"frequency_cm-1": 122, "symmetry": "Au", "relative_intensity": null, "raman_active": false, "kinetic_energy": "O 58%, Na 22%, Ni 17%"}, {"frequency_cm-1": 126, "symmetry": "B1u (∥ c)", "relative_intensity": 7, "raman_active": false, "kinetic_energy": "Ni 44%, Na 35%, O 19%"}, {"frequency_cm-1": 141, "symmetry": "B3u (∥ a)", "relative_intensity": 9, "raman_active": false, "kinetic_energy": "Ni 66%, O 19%"}, {"frequency_cm-1": 143, "symmetry": "Ag", "relative_intensity": null, "raman_active": true, "kinetic_energy": "O 55%, Na 23%, P 22%", "motion": "shifts PO₄ groups"}, {"frequency_cm-1": 158, "symmetry": "Ag", "relative_intensity": null, "raman_active": true, "kinetic_energy": "Na 76%, O 19%"}, {"frequency_cm-1": 165, "symmetry": "B1u (∥ c)", "relative_intensity": 0, "raman_active": false, "kinetic_energy": "O 59%, Ni 28%"}, {"frequency_cm-1": 168, "symmetry": "Au", "relative_intensity": null, "raman_active": false, "kinetic_energy": "Ni 49%, O 36%, P 15%"}, {"frequency_cm-1": 170, "symmetry": "B2g", "relative_intensity": null, "raman_active": true, "kinetic_energy": "O 50%, Na 49%"}, {"frequency_cm-1": 173, "symmetry": "B2u (∥ b)", "relative_intensity": 0, "raman_active": false, "kinetic_energy": "Ni 40%, O 33%, Na 27%"}, {"frequency_cm-1": 187, "symmetry": "B3u (∥ a)", "relative_intensity": 9, "raman_active": false, "kinetic_energy": "Na 68%"}, {"frequency_cm-1": 190, "symmetry": "B2g", "relative_intensity": null, "raman_active": true, "kinetic_energy": "Na 49%, O 33%, P 18%"}, {"frequency_cm-1": 193, "symmetry": "B2u (∥ b)", "relative_intensity": 4, "raman_active": false, "kinetic_energy": "Ni 50%, O 47%"}, {"frequency_cm-1": 200, "symmetry": "Ag", "relative_intensity": null, "raman_active": true, "kinetic_energy": "Na 48%, O 40%"}, {"frequency_cm-1": 200, "symmetry": "B2u (∥ b)", "relative_intensity": 2, "raman_active": false, "kinetic_energy": "O 48%, Ni 45%"}, {"frequency_cm-1": 202, "symmetry": "B1g", "relative_intensity": null, "raman_active": true, "kinetic_energy": "O 96%", "motion": "turns PO₄ groups"}, {"frequency_cm-1": 206, "symmetry": "B2g", "relative_intensity": null, "raman_active": true, "kinetic_energy": "Na 58%, O 40%"}, {"frequency_cm-1": 206, "symmetry": "B1u (∥ c)", "relative_intensity": 2, "raman_active": false, "kinetic_energy": "Ni 79%"}, {"frequency_cm-1": 214, "symmetry": "Au", "relative_intensity": null, "raman_active": false, "kinetic_energy": "Ni 51%, O 46%"}, {"frequency_cm-1": 219, "symmetry": "B3u (∥ a)", "relative_intensity": 0, "raman_active": false, "kinetic_energy": "Na 75%, Ni 20%"}, {"frequency_cm-1": 222, "symmetry": "B1u (∥ c)", "relative_intensity": 2, "raman_active": false, "kinetic_energy": "Na 52%, Ni 32%"}, {"frequency_cm-1": 226, "symmetry": "B3g", "relative_intensity": null, "raman_active": true, "kinetic_energy": "O 89%", "motion": "turns PO₄ groups"}, {"frequency_cm-1": 244, "symmetry": "B3u (∥ a)", "relative_intensity": 7, "raman_active": false, "kinetic_energy": "Ni 90%"}, {"frequency_cm-1": 248, "symmetry": "B3g", "relative_intensity": null, "raman_active": true, "kinetic_energy": "O 62%, Na 28%", "motion": "stretches Ni–O"}, {"frequency_cm-1": 249, "symmetry": "B1u (∥ c)", "relative_intensity": 4, "raman_active": false, "kinetic_energy": "Na 63%, Ni 21%"}, {"frequency_cm-1": 254, "symmetry": "B2g", "relative_intensity": null, "raman_active": true, "kinetic_energy": "O 55%, Na 32%"}, {"frequency_cm-1": 256, "symmetry": "B1u (∥ c)", "relative_intensity": 6, "raman_active": false, "kinetic_energy": "O 68%, Na 17%"}, {"frequency_cm-1": 280, "symmetry": "Ag", "relative_intensity": null, "raman_active": true, "kinetic_energy": "O 71%, Na 19%"}, {"frequency_cm-1": 285, "symmetry": "Ag", "relative_intensity": null, "raman_active": true, "kinetic_energy": "O 55%, Na 32%"}, {"frequency_cm-1": 291, "symmetry": "B2u (∥ b)", "relative_intensity": 22, "raman_active": false, "kinetic_energy": "Na 48%, O 24%, Ni 22%"}, {"frequency_cm-1": 296, "symmetry": "B3u (∥ a)", "relative_intensity": 3, "raman_active": false, "kinetic_energy": "O 82%", "motion": "turns PO₄ groups"}, {"frequency_cm-1": 298, "symmetry": "B2g", "relative_intensity": null, "raman_active": true, "kinetic_energy": "O 57%, P 33%", "motion": "shifts PO₄ groups"}, {"frequency_cm-1": 304, "symmetry": "Au", "relative_intensity": null, "raman_active": false, "kinetic_energy": "Na 35%, O 31%, Ni 28%"}, {"frequency_cm-1": 308, "symmetry": "B1g", "relative_intensity": null, "raman_active": true, "kinetic_energy": "O 55%, Na 24%, P 20%", "motion": "shifts PO₄ groups"}, {"frequency_cm-1": 345, "symmetry": "B3g", "relative_intensity": null, "raman_active": true, "kinetic_energy": "O 65%, Na 32%", "motion": "turns PO₄ groups"}, {"frequency_cm-1": 349, "symmetry": "B3u (∥ a)", "relative_intensity": 12, "raman_active": false, "kinetic_energy": "O 43%, Ni 39%"}, {"frequency_cm-1": 353, "symmetry": "B1g", "relative_intensity": null, "raman_active": true, "kinetic_energy": "O 73%, Na 27%", "motion": "turns PO₄ groups"}, {"frequency_cm-1": 357, "symmetry": "B1u (∥ c)", "relative_intensity": 14, "raman_active": false, "kinetic_energy": "Ni 51%, O 35%"}, {"frequency_cm-1": 359, "symmetry": "Au", "relative_intensity": null, "raman_active": false, "kinetic_energy": "O 61%, Na 18%, Ni 18%"}, {"frequency_cm-1": 375, "symmetry": "B2u (∥ b)", "relative_intensity": 1, "raman_active": false, "kinetic_energy": "O 68%, Ni 23%", "motion": "turns PO₄ groups"}, {"frequency_cm-1": 436, "symmetry": "B2u (∥ b)", "relative_intensity": 0, "raman_active": false, "kinetic_energy": "O 96%", "motion": "bends PO₄ groups"}, {"frequency_cm-1": 438, "symmetry": "Ag", "relative_intensity": null, "raman_active": true, "kinetic_energy": "O 96%", "motion": "bends PO₄ groups"}, {"frequency_cm-1": 440, "symmetry": "Au", "relative_intensity": null, "raman_active": false, "kinetic_energy": "O 93%", "motion": "bends PO₄ groups"}, {"frequency_cm-1": 447, "symmetry": "B1g", "relative_intensity": null, "raman_active": true, "kinetic_energy": "O 97%", "motion": "bends PO₄ groups"}, {"frequency_cm-1": 454, "symmetry": "B3g", "relative_intensity": null, "raman_active": true, "kinetic_energy": "O 99%", "motion": "bends PO₄ groups"}, {"frequency_cm-1": 468, "symmetry": "B1u (∥ c)", "relative_intensity": 0, "raman_active": false, "kinetic_energy": "O 90%", "motion": "bends PO₄ groups"}, {"frequency_cm-1": 471, "symmetry": "B3u (∥ a)", "relative_intensity": 1, "raman_active": false, "kinetic_energy": "O 84%", "motion": "bends PO₄ groups"}, {"frequency_cm-1": 473, "symmetry": "B2g", "relative_intensity": null, "raman_active": true, "kinetic_energy": "O 97%", "motion": "bends PO₄ groups"}, {"frequency_cm-1": 545, "symmetry": "Ag", "relative_intensity": null, "raman_active": true, "kinetic_energy": "O 73%, P 26%", "motion": "bends PO₄ groups"}, {"frequency_cm-1": 546, "symmetry": "B3u (∥ a)", "relative_intensity": 7, "raman_active": false, "kinetic_energy": "O 68%, P 29%", "motion": "bends PO₄ groups"}, {"frequency_cm-1": 550, "symmetry": "B1u (∥ c)", "relative_intensity": 9, "raman_active": false, "kinetic_energy": "O 69%, P 30%", "motion": "bends PO₄ groups"}, {"frequency_cm-1": 561, "symmetry": "B2g", "relative_intensity": null, "raman_active": true, "kinetic_energy": "O 77%, P 22%", "motion": "bends PO₄ groups"}, {"frequency_cm-1": 571, "symmetry": "B2g", "relative_intensity": null, "raman_active": true, "kinetic_energy": "O 79%, P 20%", "motion": "bends PO₄ groups"}, {"frequency_cm-1": 579, "symmetry": "Ag", "relative_intensity": null, "raman_active": true, "kinetic_energy": "O 77%, P 23%", "motion": "bends PO₄ groups"}, {"frequency_cm-1": 583, "symmetry": "B3u (∥ a)", "relative_intensity": 5, "raman_active": false, "kinetic_energy": "O 78%, P 21%", "motion": "bends PO₄ groups"}, {"frequency_cm-1": 591, "symmetry": "B1u (∥ c)", "relative_intensity": 11, "raman_active": false, "kinetic_energy": "O 79%, P 18%", "motion": "bends PO₄ groups"}, {"frequency_cm-1": 610, "symmetry": "B3g", "relative_intensity": null, "raman_active": true, "kinetic_energy": "O 73%, P 27%", "motion": "bends PO₄ groups"}, {"frequency_cm-1": 615, "symmetry": "B2u (∥ b)", "relative_intensity": 26, "raman_active": false, "kinetic_energy": "O 68%, P 28%", "motion": "bends PO₄ groups"}, {"frequency_cm-1": 626, "symmetry": "B1g", "relative_intensity": null, "raman_active": true, "kinetic_energy": "O 81%, P 18%", "motion": "bends PO₄ groups"}, {"frequency_cm-1": 638, "symmetry": "Au", "relative_intensity": null, "raman_active": false, "kinetic_energy": "O 74%, P 21%", "motion": "bends PO₄ groups"}, {"frequency_cm-1": 917, "symmetry": "B1u (∥ c)", "relative_intensity": 23, "raman_active": false, "kinetic_energy": "O 83%, P 16%", "motion": "stretches P–O"}, {"frequency_cm-1": 919, "symmetry": "B2g", "relative_intensity": null, "raman_active": true, "kinetic_energy": "O 87%", "motion": "stretches P–O"}, {"frequency_cm-1": 920, "symmetry": "B3u (∥ a)", "relative_intensity": 48, "raman_active": false, "kinetic_energy": "O 82%, P 18%", "motion": "stretches P–O"}, {"frequency_cm-1": 926, "symmetry": "Ag", "relative_intensity": null, "raman_active": true, "kinetic_energy": "O 77%, P 23%", "motion": "stretches P–O"}, {"frequency_cm-1": 945, "symmetry": "Ag", "relative_intensity": null, "raman_active": true, "kinetic_energy": "O 64%, P 36%", "motion": "stretches P–O antisymmetrically"}, {"frequency_cm-1": 952, "symmetry": "B3u (∥ a)", "relative_intensity": 72, "raman_active": false, "kinetic_energy": "O 61%, P 39%", "motion": "stretches P–O antisymmetrically"}, {"frequency_cm-1": 975, "symmetry": "B1u (∥ c)", "relative_intensity": 26, "raman_active": false, "kinetic_energy": "O 59%, P 41%", "motion": "stretches P–O antisymmetrically"}, {"frequency_cm-1": 1019, "symmetry": "B2g", "relative_intensity": null, "raman_active": true, "kinetic_energy": "O 62%, P 38%", "motion": "stretches P–O antisymmetrically"}, {"frequency_cm-1": 1043, "symmetry": "Ag", "relative_intensity": null, "raman_active": true, "kinetic_energy": "O 73%, P 27%", "motion": "stretches P–O"}, {"frequency_cm-1": 1053, "symmetry": "B1u (∥ c)", "relative_intensity": 93, "raman_active": false, "kinetic_energy": "O 72%, P 28%", "motion": "stretches P–O"}, {"frequency_cm-1": 1074, "symmetry": "B3u (∥ a)", "relative_intensity": 22, "raman_active": false, "kinetic_energy": "O 69%, P 31%", "motion": "stretches P–O antisymmetrically"}, {"frequency_cm-1": 1078, "symmetry": "B2u (∥ b)", "relative_intensity": 100, "raman_active": false, "kinetic_energy": "O 63%, P 37%", "motion": "stretches P–O antisymmetrically"}, {"frequency_cm-1": 1093, "symmetry": "Au", "relative_intensity": null, "raman_active": false, "kinetic_energy": "O 60%, P 40%", "motion": "stretches P–O antisymmetrically"}, {"frequency_cm-1": 1107, "symmetry": "B3g", "relative_intensity": null, "raman_active": true, "kinetic_energy": "O 62%, P 38%", "motion": "stretches P–O antisymmetrically"}, {"frequency_cm-1": 1115, "symmetry": "B2g", "relative_intensity": null, "raman_active": true, "kinetic_energy": "O 63%, P 36%", "motion": "stretches P–O antisymmetrically"}, {"frequency_cm-1": 1129, "symmetry": "B1g", "relative_intensity": null, "raman_active": true, "kinetic_energy": "O 59%, P 41%", "motion": "stretches P–O antisymmetrically"}]}, "structure": {"cell": {"a": 8.819, "b": 6.682, "c": 4.984}, "sites": [["Na", "4c", 0.1466, 0.25, 0.477], ["Ni", "4a", 0, 0, 0], ["P", "4c", 0.3225, 0.25, 0.9678], ["O", "4c", 0.1449, 0.25, 0.9535], ["O", "4c", 0.382, 0.25, 0.261], ["O", "8d", 0.1224, 0.5631, 0.3218]], "relaxed_in": "r²SCAN+U (U = 2.4 eV on Ni)", "starting_structure": "a calculated one from the Materials Cloud three-dimensional crystals database, as copied in the data set Massive Atomic Diversity"}, "ground_state": {"method": "r²SCAN+U", "program": "dft", "energy_above_hull_meV_per_atom": 0, "magnetic_order": "antiferromagnetic"}, "notes_on_the_results": {"notes": ["The second strongest line, at 1053 cm⁻¹, is 93% as strong as the strongest, so a small error could make them change places.", "The Born charges, as means over directions and each element's atoms, are 1.09 for Na, 2.27 for Ni, 3.61 for P and −1.74 for O. A line's dipole needn't follow from the mean Born charges, since their principal values run from −2.77 to −1.12 for O."]}, "run_times": {"this_property": ["r²SCAN+U finite-difference Γ-point phonons with their ground state (28 atoms, 36 k-points, spin-polarised): 14 min on 16 vCPUs (Intel Xeon).", "r²SCAN+U single point with Berry-phase polarisation, 26 runs (28 atoms, 60 k-points, spin-polarised): 14 to 61 s each on 16 vCPUs, summing to 18 min.", "HSE06 single point (28 atoms, 12 k-points, spin-polarised): 18 s on 16 vCPUs (AMD EPYC).", "HSE06 DFPT permittivity and Born charges with their ground state (28 atoms, 12 k-points, further k-points of its own for the field's response, spin-polarised): 5.5 min on 32 vCPUs (Intel Xeon).", "Together these used 11 vCPU-hours."]}}